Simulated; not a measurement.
{"formula": "ScZrAu", "space_group": "Pnma", "property": "plasma frequency and Fermi velocity", "method": {"name": "r²SCAN", "program": "The DFT code and BoltzTraP2 26.3.1", "known_error": "In our tests on 28 metals, its plasma frequencies missed the measured ones by 13% in the median and were mostly too high, most of all in the magnets Fe and FeSn, at 1.7 and 2.6 times the measured."}, "notes": ["BoltzTraP2 interpolated the bands from 948 irreducible k-points. The sums over the Fermi surface are at 300 K, without spin–orbit coupling. The plasma frequency is Drude's, unscreened. All electrons are taken to have one mean free path λ, which isn't calculated. Correlations that make electrons heavier are left out."], "values": {"plasma_frequency_eV": 1.06, "rms_fermi_velocity_1e5_m_per_s": 1.8, "resistivity_times_mean_free_path_1e-16_ohm_m2": 92.5, "lowest_plasma_frequency_eV": 0.89, "highest_plasma_frequency_eV": 1.15, "resistivity_times_mean_free_path_along_best_axis_1e-16_ohm_m2": 81.7, "resistivity_times_mean_free_path_along_worst_axis_1e-16_ohm_m2": 118}, "structure": {"cell": {"a": 6.586, "b": 4.71, "c": 8.266}, "sites": [["Sc", "4c", 0.0114, 0.25, 0.195], ["Zr", "4c", 0.1743, 0.25, 0.5822], ["Au", "4c", 0.252, 0.25, 0.9085]], "relaxed_in": "r²SCAN", "starting_structure": "a calculated one from the Alexandria database"}, "ground_state": {"method": "r²SCAN", "program": "dft", "energy_above_hull_meV_per_atom": 57, "magnetic_order": "none"}, "notes_on_the_results": {"notes": ["The plasma frequency is 1.15 eV along a, 1.11 along c and 0.89 along b, with a root mean square of 1.06. On their own k-mesh, these sums have 0.28 states per eV and atom at the Fermi level.", "The resistivity times λ is 81.7 × 10⁻¹⁶ Ω m² along c, 85.3 along a and 118 along b, with a harmonic mean of 92.5."]}, "run_times": {"this_property": ["r²SCAN single point with band energies, 7 runs (12 atoms, 168 k-points): from 14 s (bands at 60 k-points) to 61 s (bands at 948 k-points) on 16 vCPUs (Intel Xeon), summing to 3.7 min.", "BoltzTraP2, band interpolation and Boltzmann transport, 4 runs (12 atoms, 10 bands): from 3 s (60 irreducible k-points) to 9 s (948 irreducible k-points) on 4 vCPUs (AMD EPYC), summing to 20 s.", "Together these used 60 vCPU-minutes."]}}